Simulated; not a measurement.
{"formula": "LiCuVO4", "space_group": "Imma", "property": "the electronic and static permittivities, Born charges and optical vibrations at Γ", "method": {"name": "the dielectric response, starting from the crystal as relaxed in revPBE", "program": "our DFT code", "run_in": "revPBE", "as_run": ["Our DFT code calculated the response to a field and the vibrations at Γ by perturbation theory in revPBE, for the relaxed crystal, in its magnetic order and averaged over that order's domains."], "by_quantity": ["birefringence: revPBE, of the electrons alone, at long wavelengths; in size", "refractive index: revPBE, of the electrons alone, at long wavelengths"], "in_general": "Perturbation theory gives the electronic permittivity and, except in most magnets, the Born charges. Where it can't take the ground state's functional, another stands in. Harmonic vibrations give the ions' part. Against measurements, r²SCAN's electronic permittivity was typically 5% off (HSE06's 2%), at worst 31% high or 66% low, and the top frequency 3%. Across 120 crystals, r²SCAN's static permittivity was typically 4% off below 20, and 21% above. Our DFT code gives the electrons' response and force constants. A repeat uses VASP. Our own scripts take slopes where runs give only forces or Berry phases, impose symmetry and sum rules, find the modes, and apply Gonze and Lee's formulas.", "caveats": ["In our tests r²SCAN's ε∞ was 7% above measurement in GaAs, but 29% in Cu₂O, whose band edge has d states."]}, "notes": ["Our DFT code calculated the response to a field and the vibrations at Γ by perturbation theory in revPBE, for the relaxed crystal, in its magnetic order and averaged over that order's domains."], "caution": "Some of these results are doubtful; see the notes after them.", "structure": {"cell": {"a": 5.564, "b": 5.619, "c": 11.448}, "sites": [["Li", "4c", 0.25, 0.25, 0.25], ["Cu", "4a", 0, 0, 0], ["V", "4e", 0, 0.25, 0.6226], ["O", "8h", 0, 0.0043, 0.7058], ["O", "8i", 0.2352, 0.25, -0.0296]], "relaxed_in": "revPBE", "starting_structure": "a measured one from the Crystallography Open Database"}, "values": {"electronic_permittivity": 5.37, "static_permittivity": 10.6, "refractive_index": 2.316, "birefringence": 0.563, "lowest_optical_vibration_at_Γ_in_cm⁻¹": 105, "highest_vibration_at_Γ_without_the_longitudinal_shift_in_cm⁻¹": 893, "highest_vibration_at_Γ_with_the_longitudinal_shift_in_cm⁻¹": 912}, "notes_on_the_results": {"notes": ["Electronic permittivity ε∞, with the ions held: 5.95 along a, 6.33 along b and 3.81 along c, with a mean of 5.37. Well below the gap and above the vibrations, the mean gives a refractive index of 2.316, and the birefringence is 0.563. In revPBE, whose gaps are usually too narrow, the least direct gap is only 0.74 eV, so the index and the figures that follow from it may be too large. In our tests r²SCAN's ε∞ was 7% above measurement in GaAs, but 29% in Cu₂O, whose band edge has d states.", "Born charges in e, as means over directions: Li +1.37 (principal values +0.78, +1.55 and +1.78), Cu +1.81 (principal values +0.58, +2.35 and +2.50), V +3.72 (principal values +2.66, +3.38 and +5.13), O1 −1.54 (principal values −2.94, −0.90 and −0.78), O2 −1.91 (principal values −4.07, −1.12 and −0.55).", "Static permittivity, with the ions free and the cell held: 11.2 along a, 11.2 along b and 9.35 along c, with a mean of 10.6. Of the 5.22 that the ions add to the mean, 1.31 comes from the vibration at 588 cm⁻¹ (kinetic energy 71% O and 28% V), 1.24 from that at 215 cm⁻¹ (87% Li and 12% O) and 1.23 from that at 306 cm⁻¹ (90% Li). The lowest vibration that adds 0.1 or more is at 156 cm⁻¹ (66% Cu, 17% O and 16% V), and adds 0.12. The polar vibrations' mean frequency, weighted by what each adds and taken over inverse squares, is 301 cm⁻¹. That leaves out those under 156 cm⁻¹, which together add only 0.07.", "Optical vibrations at Γ, without the longitudinal shift, run from 105 to 893 cm⁻¹, and number 39. The lowest one's kinetic energy is 51% O and 38% Cu, and the highest one's 83% O and 17% V. With the field that a long polar wave brings, the highest frequency in any direction is 912 cm⁻¹."], "on_the_method": {"caveats": ["In revPBE, whose gaps are usually too narrow, the least direct gap is only 0.74 eV, so the index and the figures that follow from it may be too large."]}}, "run_times": {"this_calculation": ["Our DFT code, revPBE DFPT Γ-point phonons, permittivity and Born charges with their ground state (28 atoms, 120 k-points, 480-point k-mesh for the field's response in a reduced basis, spin-polarised): 51 min on 32 vCPUs (AMD EPYC)."]}}